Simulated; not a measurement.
{"formula": "CuV2F12", "space_group": "P-1", "property": "infrared spectrum", "method": {"name": "r²SCAN+rVV10, from the harmonic vibrations at Γ and the Born charges, with those charges from Berry phases, and with the electronic permittivity in HSE06", "program": "dft", "known_error": "In our tests of r²SCAN on 200 measured infrared and Raman lines of 41 crystals, half of the frequencies were within 1.6% and nine in ten within 7%, soft ones worst, but no intensity was compared with a measurement; none of those tests was on a magnet."}, "notes": ["In our tests HSE06's electronic permittivity was 5% below the measured one in MnO, and 7 to 25% below PBEsol+U's in four oxides.", "By symmetry, the optical modes are 21Ag, seen in Raman spectra alone; and 21Au, seen in infrared spectra alone.", "Only a few kinds of bond are examined in naming a mode's motion, so it may also stretch others.", "The lines are at their harmonic, transverse frequencies. Stability away from Γ wasn't calculated. Intensities are areas, averaged over directions and for a mole of the formula as it's written. A relative one has the largest as 100, and is null where symmetry forbids the line. Only the main shares of the kinetic energy are given.", "The remaining notes are on the crystal's structure and ground state.", "Without a U, the gap in r²SCAN+rVV10 of a compound with moments on an open d shell can be several times too narrow.", "r²SCAN+rVV10 can choose the wrong magnetic order, or give one to a crystal that really has none."], "caution": "The crystal's structure or ground state is in some doubt; see the notes after the results.", "structure": {"cell": {"a": 4.825, "b": 5.131, "c": 8.432, "alpha": 75.56, "beta": 87.9, "gamma": 62.92}, "sites": [["Cu", "1a", 0, 0, 0], ["V", "2i", 0.2285, 0.5108, 0.7321], ["F", "2i", 0.1705, 0.2662, 0.2781], ["F", "2i", 0.1937, 0.2551, 0.9312], ["F", "2i", 0.2068, 0.2691, 0.6307], ["F", "2i", 0.2576, 0.7393, 0.8708], ["F", "2i", 0.2849, 0.741, 0.5632], ["F", "2i", 0.3601, 0.7124, 0.2124]], "relaxed_in": "r²SCAN+rVV10", "starting_structure": "a guess, made by putting other elements into another crystal's structure, and relaxing or resizing it with learned potentials"}, "values": {"infrared_active_lines": 21, "strongest_line_cm-1": 717, "its_intensity_km_per_mol": 1133, "total_intensity_km_per_mol": 6353, "highest_polar_longitudinal_frequency_cm-1": 830, "lines": [{"frequency_cm-1": 77, "symmetry": "Ag", "relative_intensity": null, "raman_active": true, "kinetic_energy": "F 80%, V 20%"}, {"frequency_cm-1": 87, "symmetry": "Ag", "relative_intensity": null, "raman_active": true, "kinetic_energy": "F 73%, V 27%"}, {"frequency_cm-1": 89, "symmetry": "Au", "relative_intensity": 0, "raman_active": false, "kinetic_energy": "F 89%"}, {"frequency_cm-1": 99, "symmetry": "Ag", "relative_intensity": null, "raman_active": true, "kinetic_energy": "F 81%, V 19%"}, {"frequency_cm-1": 106, "symmetry": "Au", "relative_intensity": 0, "raman_active": false, "kinetic_energy": "F 94%"}, {"frequency_cm-1": 115, "symmetry": "Ag", "relative_intensity": null, "raman_active": true, "kinetic_energy": "F 93%"}, {"frequency_cm-1": 121, "symmetry": "Au", "relative_intensity": 0, "raman_active": false, "kinetic_energy": "F 95%"}, {"frequency_cm-1": 130, "symmetry": "Ag", "relative_intensity": null, "raman_active": true, "kinetic_energy": "F 100%"}, {"frequency_cm-1": 146, "symmetry": "Au", "relative_intensity": 5, "raman_active": false, "kinetic_energy": "Cu 50%, F 47%"}, {"frequency_cm-1": 152, "symmetry": "Ag", "relative_intensity": null, "raman_active": true, "kinetic_energy": "F 93%"}, {"frequency_cm-1": 159, "symmetry": "Au", "relative_intensity": 6, "raman_active": false, "kinetic_energy": "F 61%, Cu 37%"}, {"frequency_cm-1": 187, "symmetry": "Au", "relative_intensity": 1, "raman_active": false, "kinetic_energy": "F 97%"}, {"frequency_cm-1": 190, "symmetry": "Ag", "relative_intensity": null, "raman_active": true, "kinetic_energy": "F 89%"}, {"frequency_cm-1": 199, "symmetry": "Ag", "relative_intensity": null, "raman_active": true, "kinetic_energy": "F 93%"}, {"frequency_cm-1": 205, "symmetry": "Au", "relative_intensity": 7, "raman_active": false, "kinetic_energy": "F 75%, Cu 24%"}, {"frequency_cm-1": 215, "symmetry": "Ag", "relative_intensity": null, "raman_active": true, "kinetic_energy": "F 98%"}, {"frequency_cm-1": 242, "symmetry": "Au", "relative_intensity": 13, "raman_active": false, "kinetic_energy": "F 64%, Cu 19%, V 17%"}, {"frequency_cm-1": 258, "symmetry": "Au", "relative_intensity": 26, "raman_active": false, "kinetic_energy": "F 66%, Cu 20%"}, {"frequency_cm-1": 263, "symmetry": "Ag", "relative_intensity": null, "raman_active": true, "kinetic_energy": "F 62%, V 38%"}, {"frequency_cm-1": 288, "symmetry": "Au", "relative_intensity": 15, "raman_active": false, "kinetic_energy": "F 57%, V 27%, Cu 16%"}, {"frequency_cm-1": 296, "symmetry": "Au", "relative_intensity": 19, "raman_active": false, "kinetic_energy": "F 66%, V 30%"}, {"frequency_cm-1": 312, "symmetry": "Au", "relative_intensity": 3, "raman_active": false, "kinetic_energy": "F 85%"}, {"frequency_cm-1": 314, "symmetry": "Ag", "relative_intensity": null, "raman_active": true, "kinetic_energy": "F 82%, V 18%"}, {"frequency_cm-1": 319, "symmetry": "Ag", "relative_intensity": null, "raman_active": true, "kinetic_energy": "F 87%"}, {"frequency_cm-1": 323, "symmetry": "Au", "relative_intensity": 0, "raman_active": false, "kinetic_energy": "F 91%"}, {"frequency_cm-1": 331, "symmetry": "Ag", "relative_intensity": null, "raman_active": true, "kinetic_energy": "F 100%"}, {"frequency_cm-1": 354, "symmetry": "Ag", "relative_intensity": null, "raman_active": true, "kinetic_energy": "F 94%"}, {"frequency_cm-1": 369, "symmetry": "Au", "relative_intensity": 6, "raman_active": false, "kinetic_energy": "F 86%"}, {"frequency_cm-1": 369, "symmetry": "Ag", "relative_intensity": null, "raman_active": true, "kinetic_energy": "F 84%, V 16%"}, {"frequency_cm-1": 383, "symmetry": "Au", "relative_intensity": 15, "raman_active": false, "kinetic_energy": "F 68%, Cu 19%"}, {"frequency_cm-1": 383, "symmetry": "Ag", "relative_intensity": null, "raman_active": true, "kinetic_energy": "F 100%", "motion": "stretches V–F"}, {"frequency_cm-1": 489, "symmetry": "Au", "relative_intensity": 60, "raman_active": false, "kinetic_energy": "F 89%"}, {"frequency_cm-1": 506, "symmetry": "Ag", "relative_intensity": null, "raman_active": true, "kinetic_energy": "F 94%", "motion": "stretches V–F"}, {"frequency_cm-1": 522, "symmetry": "Au", "relative_intensity": 60, "raman_active": false, "kinetic_energy": "F 90%", "motion": "stretches V–F"}, {"frequency_cm-1": 614, "symmetry": "Au", "relative_intensity": 76, "raman_active": false, "kinetic_energy": "F 81%, V 18%", "motion": "stretches V–F"}, {"frequency_cm-1": 654, "symmetry": "Ag", "relative_intensity": null, "raman_active": true, "kinetic_energy": "F 89%", "motion": "stretches V–F"}, {"frequency_cm-1": 716, "symmetry": "Ag", "relative_intensity": null, "raman_active": true, "kinetic_energy": "F 70%, V 30%", "motion": "stretches V–F"}, {"frequency_cm-1": 717, "symmetry": "Au", "relative_intensity": 100, "raman_active": false, "kinetic_energy": "F 71%, V 29%", "motion": "stretches V–F"}, {"frequency_cm-1": 733, "symmetry": "Ag", "relative_intensity": null, "raman_active": true, "kinetic_energy": "F 72%, V 28%", "motion": "stretches V–F"}, {"frequency_cm-1": 736, "symmetry": "Au", "relative_intensity": 79, "raman_active": false, "kinetic_energy": "F 74%, V 26%", "motion": "stretches V–F"}, {"frequency_cm-1": 740, "symmetry": "Au", "relative_intensity": 67, "raman_active": false, "kinetic_energy": "F 80%, V 19%", "motion": "stretches V–F"}, {"frequency_cm-1": 796, "symmetry": "Ag", "relative_intensity": null, "raman_active": true, "kinetic_energy": "F 69%, V 31%", "motion": "stretches V–F"}]}, "ground_state": {"method": "r²SCAN+rVV10", "program": "dft", "energy_above_hull_meV_per_atom": 0, "magnetic_order": "ferromagnetic", "kind_of_order_is_decided_in_this_method": false}, "notes_on_the_results": {"notes": ["The Born charges, as means over directions and each element's atoms, are 2.28 for Cu, 5.07 for V and −1.04 for F. A line's dipole needn't follow from the mean Born charges, since their principal values run from 1.83 to 2.77 for Cu and from −2.46 to −0.39 for F.", "The remaining notes are on the crystal's structure and ground state.", "The magnetic order is undecided, since the lowest states are too close to rank with confidence."]}, "run_times": {"this_property": ["r²SCAN+rVV10 finite-difference Γ-point phonons with their ground state (15 atoms, 144 k-points, spin-polarised): 7.0 min on 16 vCPUs (AMD EPYC).", "r²SCAN+rVV10 single point with Berry-phase polarisation, 46 runs (15 atoms, 320 k-points, spin-polarised): 21 to 52 s each on 16 vCPUs (AMD EPYC), summing to 31 min.", "HSE06 single point (15 atoms, 60 k-points, spin-polarised): 49 s on 16 vCPUs (AMD EPYC).", "HSE06 DFPT permittivity and Born charges with their ground state (15 atoms, 60 k-points, further k-points of its own for the field's response, spin-polarised): 5.0 min on 32 vCPUs (AMD EPYC).", "Together these used 13 vCPU-hours."]}}